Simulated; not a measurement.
{"formula": "Zn3MnFe8O16", "space_group": "P-4m2", "property": "lattice thermal conductivity", "of": {"temperature_K": 600}, "method": {"name": "the phonons' Boltzmann equation with three-phonon, four-phonon and isotope scattering but none by spins, and wave-like tunnelling between branches, on forces from r²SCAN+U", "program": "The DFT code, phono3py 4.13 and FourPhonon 1.3, with our own scripts for the force constants", "known_error": "In our test of r²SCAN near 300 K on 7 crystals with such strongly damped phonons, it was typically a factor of 1.4 from the measured value, and mostly too low. None of those was a metal or a magnet, or held hydrogen."}, "notes": ["The crystal is taken as perfectly ordered, and any mixing of its elements on one kind of site, as in a solid solution, would usually lower the conductivity, and greatly if their masses differ widely.", "The conductivity is a mean over directions, for the perfect lattice as it is at 0 K, whether or not that survives to this temperature.", "The force constants were fitted to the forces in 26 randomly displaced supercells, with Born charges found by perturbation theory with PBEsol+U, on the crystal as relaxed in that, with a U of 3.5 eV on Fe and 3.9 eV on Mn.", "The forces are those of the antiferromagnetic state that was calculated, at 0 K. Heat that the spins carry is left out, and so is their scattering of phonons. That scattering would lower the lattice's part, above all where the spins are disordered. In our test at 300 K, MnF₂, MnO and MnTe, and NiO and Fe₂O₃ with a U, came out at 0.7 to 1.4 times their measured conductivities, but Cr₂O₃ at 3.4 times.", "The strongest bonds set the cubic forces' share, which says little of a loosely held atom.", "The carriers' medians are weighted by the heat that each mode carries, and that of the free path needn't be the product of the other two. These medians follow whichever modes still carry the heat, so more scattering can raise them.", "Branches are counted from the lowest at each wavevector.", "The phonons' mesh has 245 wavevectors, and a listed mode's share of the heat is that of all its equivalent wavevectors together. The modes nearest Γ also stand for the longer waves that the mesh misses, so their shares, and those of the lowest frequencies, depend on the mesh.", "Tunnelling between branches is in the conductivity, and is left out of the shares of the heat and of the medians.", "But for a few atoms, the crystal's cell is nearly 2 copies of a smaller one.", "The smaller cell's bands and phonon branches are folded into this one's zone, so a gap may be direct, or a state or mode lie at Γ, only by that folding.", "An element's sites are numbered in the order in which the structure lists them.", "The heat capacity and the diffusivity too are the vibrations' alone.", "Wavevectors q are in the reciprocal axes of the conventional cell.", "The remaining notes are on the crystal's structure and ground state.", "In our tests on oxides, the gap in r²SCAN with a U missed measured ones by 0.5 eV on average, and was about as often too wide as too narrow.", "r²SCAN+U can choose the wrong magnetic order, or give one to a crystal that really has none."], "caution": "Some of these results are doubtful; see the notes after them.", "values": {"conductivity_W_per_m_K": 8.2, "conductivity_by_axis_W_per_m_K": {"a": 8.2, "b": 8.2, "c": 8.2}, "isotopically_pure_conductivity_W_per_m_K": 8.3, "conductivity_in_100_nm_grains_W_per_m_K": 4.9, "frequency_below_which_heat_is_carried_in_100_nm_grains_cm-1": {"50%": 81, "90%": 225}, "percent_of_heat_by_the_lowest_three_branches_in_100_nm_grains": 72, "lattice_thermal_diffusivity_mm2_per_s": 2.3, "isochoric_heat_capacity_MJ_per_m3_K": 3.57, "heat_carriers": {"median_free_path_nm": 71, "median_speed_km_per_s": 3.6, "median_lifetime_ps": 14, "percent_of_heat_capacity_that_carries_half_the_heat": 0.33}, "frequency_below_which_heat_is_carried_cm-1": {"50%": 64, "90%": 126}, "percent_of_heat_by_frequency_cm-1": {"0 to 50": 31, "50 to 75": 30, "75 to 100": 21, "100 to 125": 8, "125 to 150": 2, "150 to 175": 1, "175 to 200": 1, "200 to 225": 1, "225 to 250": 2, "over 250": 4}, "percent_of_heat_by_branch": {"1": 24, "2": 35, "3": 24, "4": 4, "5": 2, "6": 0, "7 to 84": 10}, "modes_that_carry_the_most_heat": [{"branch": 3, "at": "q = (1/7, 0, 0)", "equivalent_wavevectors": 4, "frequency_cm-1": 59, "speed_km_per_s": 7.2, "lifetime_ps": 28, "percent_of_heat": 8.0}, {"branch": 2, "at": "q = (1/7, 0, 0)", "equivalent_wavevectors": 4, "frequency_cm-1": 33, "speed_km_per_s": 4.1, "lifetime_ps": 78, "percent_of_heat": 7.3}, {"branch": 3, "at": "q = (1/7, 0, 1/5)", "equivalent_wavevectors": 8, "frequency_cm-1": 83, "speed_km_per_s": 7.1, "lifetime_ps": 12, "percent_of_heat": 5.8}, {"branch": 2, "at": "q = (1/7, 0, 1/5)", "equivalent_wavevectors": 8, "frequency_cm-1": 40, "speed_km_per_s": 3.5, "lifetime_ps": 32, "percent_of_heat": 3.8}, {"branch": 2, "at": "q = (1/7, 1/7, 1/5)", "equivalent_wavevectors": 8, "frequency_cm-1": 56, "speed_km_per_s": 3.9, "lifetime_ps": 28, "percent_of_heat": 3.6}, {"branch": 2, "at": "q = (0, 0, 1/5)", "equivalent_wavevectors": 2, "frequency_cm-1": 32, "speed_km_per_s": 4.0, "lifetime_ps": 72, "percent_of_heat": 3.1}, {"branch": 1, "at": "q = (0, 0, 1/5)", "equivalent_wavevectors": 2, "frequency_cm-1": 32, "speed_km_per_s": 4.0, "lifetime_ps": 72, "percent_of_heat": 3.1}, {"branch": 3, "at": "q = (0, 0, 1/5)", "equivalent_wavevectors": 2, "frequency_cm-1": 54, "speed_km_per_s": 6.8, "lifetime_ps": 23, "percent_of_heat": 2.9}], "heat_capacity_weighted_anharmonic_linewidth_percent_of_frequency": 4.4, "cubic_forces_at_classical_thermal_displacements_percent_of_harmonic": 24, "four_phonon_percent_of_heat_carrying_phonons_scattering": 9, "tunnelling_percent_of_conductivity": 9}, "structure": {"cell": {"a": 5.987, "c": 8.477}, "sites": [["Zn", "1a", 0, 0, 0], ["Zn", "2g", 0, 0.5, 0.249], ["Mn", "1c", 0.5, 0.5, 0.5], ["Fe", "4j", 0.2494, 0, 0.3736], ["Fe", "4k", 0.249, 0.5, 0.8758], ["O", "4j", 0.2313, 0, 0.6148], ["O", "4j", 0.2692, 0, 0.1339], ["O", "4k", 0.2273, 0.5, 0.6373], ["O", "4k", 0.2705, 0.5, 0.1147]], "relaxed_in": "r²SCAN+U (U = 1.7 eV on Mn and 2.5 eV on Fe)", "starting_structure": "a calculated one from the Materials Project"}, "ground_state": {"method": "r²SCAN+U", "program": "dft", "energy_above_hull_meV_per_atom": 0, "magnetic_order": "antiferromagnetic"}, "notes_on_the_results": {"notes": ["The conductivity would be 9% higher without four-phonon scattering, and unchanged in the relaxation-time approximation.", "Our own correction for the longest sound waves, which phono3py's mesh samples poorly, gives 19% of the conductivity.", "The grains' walls are taken to scatter every phonon. The conductivity in grains includes 0.76 W/(m K) of tunnelling, which was calculated again with the walls' scattering added to the modes' widths.", "Tunnelling isn't calculated again for the mean values without four-phonon scattering and with one isotope of each element, but is held at 0.75 W/(m K).", "By the fitted force constants, the lowest optical mode at Γ is 116 cm⁻¹, moving the atoms mostly perpendicular to c, with 69% of its kinetic energy on Fe (41% on Fe2 and 27% on Fe1) and 16% on O; and the lowest mode of the waves that double the cell, at Z, is 74 cm⁻¹, moving the atoms mostly perpendicular to c, with 46% of its kinetic energy on Fe (37% on Fe2), 31% on Zn (15% on Zn1 and 15% on Zn2) and 22% on O. A mode can be low because its atoms are heavy, so these shares needn't show which atom is held most loosely.", "At 600 K its phonons are strongly damped. Heat then also shifts their frequencies, which is left out, and can change the value by a third or more.", "A separate calculation of its harmonic spectrum, by frozen waves, found no imaginary mode at its own wavevectors."]}, "run_times": {"this_property": ["Drawing of randomly displaced supercells: 4 s on 4 vCPUs (AMD EPYC).", "r²SCAN+U single point, 3 runs (spin-polarised): from 5 s (224 atoms, 3 k-points) to 8 s (280 atoms, 4 k-points) on one H100 GPU, summing to 21 s.", "r²SCAN+U single point, 20 runs (spin-polarised): from 55 s (168 atoms, 4 k-points) to 15 min (280 atoms, 8 k-points) on 16 vCPUs, summing to 80 min.", "r²SCAN+U single point, 7 runs (spin-polarised): from 2.5 min (168 atoms, 3 k-points) to 11 min (224 atoms, 2 k-points) on 4 vCPUs, summing to 32 min.", "PBEsol+U single point (56 atoms, 16 k-points, spin-polarised): 11 s on 16 vCPUs (AMD EPYC).", "PBEsol+U single point (56 atoms, 100 k-points, spin-polarised): 2.1 min on 4 vCPUs (Intel Xeon 6975P-C).", "PBEsol+U relaxation (56 atoms, 16 k-points, spin-polarised, 5 steps): 2.7 min on 4 vCPUs (Intel Xeon Platinum 8259CL).", "PBEsol+U single point with band energies (56 atoms, 100 k-points, bands at 30 k-points, spin-polarised): 2.9 min on 4 vCPUs (Intel Xeon 6975P-C).", "PBEsol+U single point with band energies (56 atoms, 100 k-points, bands at 6 k-points, spin-polarised): 38 s on 16 vCPUs (AMD EPYC).", "PBEsol+U DFPT permittivity and Born charges with their ground state (56 atoms, 36 k-points, 288-point k-mesh for the field's response in a reduced basis, spin-polarised): 43 min on 32 vCPUs (AMD EPYC).", "phono3py and FourPhonon, phonon Boltzmann transport with three-phonon scattering and randomly sampled four-phonon processes, after a fit of force constants to given forces (28 atoms, 245 three-phonon q-points): 7.1 min on 16 vCPUs (AMD EPYC).", "Together these used 49 vCPU-hours and 21 s of an H100."]}}